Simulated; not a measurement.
{"formula": "Rb3CeSc3Se8", "space_group": "R-3m", "property": "relaxed structure and formation energy", "method": {"name": "r²SCAN+rVV10", "program": "dft", "known_error": "On compounds with a large volume per atom in our tests, it missed measured formation enthalpies by 0.06 eV per atom and volumes by 1.7% on average. Its competing phases and elements may have used any of our builds. Put on one zero, their energies agreed within 0.13 meV per atom in nine of ten, but about one magnetic run in fifty ended in another state."}, "notes": ["A learned potential took the relaxation's first steps, and DFT finished it. No distortion of lower symmetry was looked for, except any that an order of spins or orbitals brings, so the crystal may be unstable against one.", "The hull is built from a list of measured and predicted phases of these elements, in the same method. Most of those were relaxed by a learned potential and then loosely by DFT, which in a few left the potential's cell as it was.", "In our tests the cohesive energies of 22 transition metals missed by 0.4 eV per atom on average, and a compound carries its elements' errors in proportion.", "A label such as Se1 counts that element's sites, in the structure's order.", "The formation energy is relative to bcc Rb, fcc Ce, hcp Sc (ferromagnetic in r²SCAN+rVV10, unlike the real metal; the moments lower that metal by about 40 meV per Sc atom) and trigonal Se.", "Our list of phases has no other structure of this formula, so none was compared.", "r²SCAN leaves the 4f electron of trivalent Ce at the Fermi level, which can make an insulator a metal. A partly filled 4f shell has several states in r²SCAN, and a calculation can end in one that is up to 0.1 eV per atom above the lowest."], "caution": "Some of these results are doubtful; see the notes after them.", "structure": {"cell": {"a": 7.999, "c": 23.849}, "sites": [["Rb", "9d", 0.5, 0, 0.5], ["Ce", "3a", 0, 0, 0], ["Sc", "9e", 0.5, 0, 0], ["Se", "6c", 0, 0, 0.2713], ["Se", "18h", 0.1598, 0.8402, 0.6029]], "relaxed_in": "r²SCAN+rVV10", "before_relaxation": {"source": "a calculated one from the Alexandria database", "space_group": "R-3m", "cell": {"a": 8.082, "c": 24.21}, "sites": [["Rb", "9d", 0.5, 0, 0.5], ["Ce", "3a", 0, 0, 0], ["Sc", "9e", 0.5, 0, 0], ["Se", "6c", 0, 0, 0.2718], ["Se", "18h", 0.1599, 0.8401, 0.6038]]}}, "values": {"formation_energy_eV_per_atom": -1.861, "energy_above_hull_meV_per_atom": 16, "cohesive_energy_eV_per_atom": 4.6, "band_gap_eV": 1.01, "gap_is_direct": true, "least_direct_gap_eV": 1.01, "density_g_per_cm3": 4.38, "volume_Å3_per_atom": 29.37, "magnetic_order": "none", "dimensions_of_bonding": 3, "is_polar": false, "nearest_neighbours_Å": {"Sc–Se": 2.73, "Ce–Se": 2.84, "Rb–Se": 3.4}, "neighbours": {"Rb": "6 Se at 3.40 Å", "Ce": "6 Se at 2.84 Å [CeSe₆ octahedron, angles 86 to 94°]", "Sc": "6 Se (4 at 2.73 and 2 at 2.74 Å) [ScSe₆ octahedron, angles 86 to 94°]", "Se1": "3 Sc at 2.74 Å and 3 Rb at 3.40 Å", "Se2": "2 Sc at 2.73 Å, 1 Ce at 2.84 Å and 2 Rb at 3.40 Å"}, "shortest_distances_of_other_pairs_Å": {"Rb–Rb": 4.0, "Ce–Sc": 4.0, "Sc–Sc": 4.0}, "lowest_mixture_of_other_formulas": [{"formula": "RbScSe2", "space_group": "R-3m", "share_of_atoms": 0.48, "formation_energy_eV_per_atom": -1.867, "structure_is_by_analogy": true}, {"formula": "RbSc3Se5", "space_group": "C2/m", "share_of_atoms": 0.24, "formation_energy_eV_per_atom": -1.951, "structure_is_by_analogy": true}, {"formula": "RbCeSe2", "space_group": "R-3m", "share_of_atoms": 0.16, "formation_energy_eV_per_atom": -2.017, "structure_is_from": "the Materials Project"}, {"formula": "RbCe2Se6", "space_group": "Immm", "share_of_atoms": 0.12, "formation_energy_eV_per_atom": -1.583, "structure_is_by_analogy": true}], "energy_above_that_mixture_meV_per_atom": 16}, "notes_on_the_results": {"notes": ["Through its 6 Se, Ce shares edges with 6 Sc. Through its 6 Se, Sc shares edges with 2 Ce and 4 Sc. That count leaves out Rb.", "The relaxed crystal is itself among the listed phases, one from Alexandria.", "No moments survive from a start with parallel spins.", "The band gap is direct, at Γ. The conduction bands are as low at the zone-boundary point k = (0, 0, 1.5), to within 0.01 eV. Here k is in the reciprocal axes of the conventional cell.", "At its size, the gap in r²SCAN+rVV10 is typically 20 to 40% too narrow, by our tests, and can be under half the real one.", "Its Ce comes out tetravalent, with no moment, which is doubtful in a compound without N, O, F or Cl: in our tests Ce was trivalent in all 30 such compounds that had a gap and a measured structure, though most of their formulas ask for that. So the real crystal, if it exists, may have moments on Ce, and then a narrower gap or none, whatever the method's usual error."]}, "run_times": {"relaxation_and_ground_state": ["The learned potential PET-MAD, first guess at the structure, which DFT may not use (15 atoms): 9 s on 4 vCPUs (AMD EPYC).", "r²SCAN+rVV10 single point, 2 runs (15 atoms): 24 s (108 k-points) and 25 s (25 k-points, spin-polarised) on 4 vCPUs (Intel Xeon).", "r²SCAN+rVV10 relaxation (15 atoms, 50 k-points, 5 steps): 13 s on 16 vCPUs (Intel Xeon).", "r²SCAN+rVV10 single point with band energies (15 atoms, 25 k-points, bands at 20 k-points): 10 s on 16 vCPUs (Intel Xeon).", "r²SCAN+rVV10 single point with band energies (15 atoms, 25 k-points, bands at 13 k-points): 29 s on 4 vCPUs (Intel Xeon).", "Together these used 12 vCPU-minutes."]}}